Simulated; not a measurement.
{"formula": "Ni2ZrGa", "space_group": "Fm-3m", "property": "surface energy and work function", "of": {"face": "(1 1 0)", "termination": "Ni2ZrGa, with Ni2ZrGa at 2.14 Å beneath it as cut"}, "method": {"name": "r²SCAN on a slab", "program": "dft", "known_error": "In our r²SCAN tests, work functions were 0.2 eV too low on average and up to 0.7 (37 faces of 16 crystals), and five elements' mean surface energies within 21% of measurement; compounds' are untested."}, "notes": ["The slab has no spin, so any moment that Ni would take up at the face is left out.", "The surface stress is rough: in our test on one face of a metal, it went from 0.8 to 1.9 N/m with the mesh and the thickness.", "The cut breaks 15.4 Ni–Ga (2.63 Å), 15.4 Ni–Ni (3.03 Å), 15.4 Ni–Zr (2.63 Å) and 15.4 Zr–Ga (3.03 Å) bonds per nm², for the two new faces together.", "The slab is bare and stoichiometric. A learned potential (PET-OMat) chose its cut and starting positions, from which r²SCAN relaxed it. A reconstruction may have been missed, and no other thickness was tried.", "The remaining notes are on the crystal's structure and ground state.", "A real form can lie above another if it is made at high pressure or temperature. DFT can also misrank two forms, as r²SCAN puts rutile above anatase, and hcp Co above bcc."], "caution": "The crystal's structure or ground state is in some doubt; see the notes after the results.", "values": {"surface_energy_J_per_m2": 1.66, "work_function_eV": 3.86, "tensile_surface_stress_averaged_over_directions_N_per_m": 4.1, "outer_atoms_move_out_from_slab_middle_A": {"Ni": -0.13, "Zr": 0.17, "Ga": -0.03}}, "structure": {"cell": {"a": 6.063}, "sites": [["Ni", "8c", 0.25, 0.25, 0.25], ["Zr", "4a", 0, 0, 0], ["Ga", "4b", 0.5, 0.5, 0.5]], "relaxed_in": "r²SCAN", "starting_structure": "a measured one from the Crystallography Open Database", "slab": {"atoms": 28, "thickness_A": 15.0, "surface_cell": {"a": 4.29, "b": 6.06, "gamma": 90.0}}}, "ground_state": {"method": "r²SCAN", "program": "dft", "energy_above_hull_meV_per_atom": 66, "magnetic_order": "none"}, "notes_on_the_results": {"notes": ["The remaining notes are on the crystal's structure and ground state.", "The crystal lies 66 meV per atom above another structure of this formula, one from OQMD in space group P6_3/mmc."]}, "run_times": {"this_property": ["The learned potential PET-OMat, first guess at the structure, which DFT may not use (4 atoms): 8 s on 4 vCPUs (AMD EPYC).", "The learned potential PET-OMat, screening and relaxations of candidate slabs, 3 runs (at most 112 atoms): from 30 s (1 face) to 2.2 min (8 faces) on 16 vCPUs, summing to 3.4 min.", "r²SCAN relaxation in a fixed cell, 6 runs (cell with vacuum): from 20 s (20 atoms, 81 k-points, 5 steps) to 86 s (40 atoms, 45 k-points, 9 steps) on 16 vCPUs (AMD EPYC), summing to 4.9 min.", "r²SCAN single point, 7 runs: from 17 s (20 atoms, 169 k-points, cell with vacuum) to 84 s (32 atoms, 104 k-points, cell with vacuum) on 16 vCPUs (AMD EPYC), summing to 5.0 min.", "r²SCAN single point, 4 runs: from 43 s (4 atoms, 3,211 k-points) to 82 s (4 atoms, 3,627 k-points) on 4 vCPUs (AMD EPYC), summing to 3.8 min.", "Together these used 3.8 vCPU-hours.", "These runs were for 6 cuts of its faces together."]}}